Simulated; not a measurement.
{"formula": "BaZn3Ga4", "space_group": "P4/mmm", "property": "Bader charges", "method": {"name": "r²SCAN, with Bader's analysis of the density", "program": "our DFT code", "known_error": "In our tests on over 100 crystals, our DFT code's and VASP's mean charges of an element differed by 0.01 e in the median, and by about 0.3 e at most, in perchlorates, where our DFT code's match a calculation with all the electrons."}, "notes": ["Sites are numbered by element in the order of the structure's list, and are given only where an element's atoms differ by 0.05 e or more.", "A Bader charge is not an oxidation state: in a salt it's usually smaller, and in an alloy it also counts how the atoms share the space.", "Our own script averages the atoms' charges, and gives any maximum of the density on a bond between two like atoms of a non-metal or metalloid to those atoms.", "Electrons between the atoms, as in an electride, count as an atom's unless the density has a maximum there."], "values": {"mean_charges_e": {"Ba": 1.2, "Zn": -0.26, "Ga": -0.11}, "charges_of_unlike_sites_e": {"Zn1": -0.15, "Zn2": -0.31}, "mean_basin_volumes_Å3": {"Ba": 25.6, "Zn": 18.3, "Ga": 20.2}}, "structure": {"cell": {"a": 4.445, "c": 8.171}, "sites": [["Ba", "1a", 0, 0, 0], ["Zn", "1b", 0, 0, 0.5], ["Zn", "2h", 0.5, 0.5, 0.1581], ["Ga", "4i", 0, 0.5, 0.3311]], "relaxed_in": "r²SCAN", "starting_structure": "a calculated one from the Alexandria database"}, "ground_state": {"method": "r²SCAN", "program": "our DFT code", "energy_above_hull_meV_per_atom": 87, "magnetic_order": "none"}, "run_times": {"this_property": ["Our DFT code, r²SCAN single point with Bader charges (8 atoms, 512 k-points): 34 s on 4 vCPUs (Intel Xeon)."]}}